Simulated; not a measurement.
{"material": "amorphous Ga₈₃Si₉In₈ oxide", "family": "amorphous oxide semiconductors", "design": {"base": "Ga", "second": "In", "second_percent": 8, "third": "Si", "third_percent": 9, "fourth": null, "fourth_percent": 0}, "nominal_atomic_percent": {"Ga": 32.61, "In": 3.14, "O": 60.71, "Si": 3.54}, "method": "One cell of this glass, which learned potentials quenched from the melt and DFT then relaxed. One cell's values scatter about the glass's. Springs kept the hot anions from pairing. So fast a quench leaves more disorder than a real glass has, and the composition may really crystallise or unmix. VASP then calculated the cells in r²SCAN+rVV10 at one k-point, without spin. A cell counts as relaxed if no force is over 0.15 eV/Å. A learned potential proposes how the ions follow a strain or a field, and directions in which it slides are pinned. That can leave one cell's modulus a fifth too high. The moduli are Voigt's averages, an upper bound. Neighbours are counted within 1.32 times the cation's usual distance to its three nearest anions, and their means are over the cations. The mean bond length averages each kind of bond's median. The formation energy is from the elements' crystals and molecules, whose runs had their own cutoff and k-meshes, with no correction. The electrons' responses are plain r²SCAN's. The spectrum is of independent electrons on a finer mesh, with the empty bands raised by HSE06's shift. Tauc's line is fitted where α is 30,000 to 200,000 per cm, and no gap is given where it ends well below the cells' lowest transitions. The index is at 633 nm, from ε∞ in a finite field, with that spectrum's dispersion.", "check_against_measurements": {"summary": "Against measurements on dense films and bulk glasses of oxides and oxynitrides, this method's mean error, and its root-mean-square error in a change, were: density 1% low and 5% (45 cases); Young's modulus 18% low and 21% (29 cases); index 1% high and 3% (34 cases); dielectric constant κ 3% low and 37% (76 cases); Tauc gap 13% low and 23% (31 cases, and 1 with no value). Over amorphous materials of all sorts, they were 1% high and 2% for 50 bond lengths, and 1% high and 13% for 53 coordination numbers. No formation energy or thermal conductivity was compared.", "properties": {"density": {"bar": "met", "least_change_taken_as_resolved": "12%"}, "Young's modulus": {"bar": "missed, with an error in a change of 21% (23% among films), against a bar of 11% and 64% for predicting no change", "least_change_taken_as_resolved": "26%"}, "refractive index": {"bar": "missed, with an error in a change of 4.1% among films, against a bar of 3.5% and 19% for predicting no change", "least_change_taken_as_resolved": "7%"}, "dielectric constant κ": {"bar": "missed, with an error in a change of 37% (45% among films), against a bar of 15% and 90% for predicting no change", "least_change_taken_as_resolved": "57%"}, "mean bond length": {"bar": "missed, with an error in a change of 2.7% among films, against a bar of 2% and 22% for predicting no change", "least_change_taken_as_resolved": "4%"}, "mean coordination number": {"bar": "missed, with an error in a change of 13% (15% among films), against a bar of 10% and 69% for predicting no change", "least_change_taken_as_resolved": "17%"}}}, "atoms_in_the_cell": {"Ga": 33, "In": 3, "O": 60, "Si": 3}, "density_g_per_cm3": 5.095, "youngs_modulus_gpa": 104.792, "mean_coordination": 4.564, "mean_bond_length_angstrom": 1.893, "formation_energy_ev_per_atom": -2.076, "static_dielectric_constant": 11.337, "refractive_index": 1.862, "bulk_modulus_gpa": 102.757, "shear_modulus_gpa": 39.395, "electronic_dielectric_constant": 3.372, "hse06_gap_between_levels_at_gamma_ev": 3.67, "failures": [], "structure_from_the_learned_potential": {"cubic_cell_side_angstrom": 10.655, "positions_angstrom": {"Ga": [[8.21, 2.962, 4.484], [0.42, 3.444, 6.118], [5.79, 10.408, 2.204], [0.169, 10.341, 6.39], [3.537, 6.78, 9.412], [4.55, 0.719, 9.817], [1.443, 0.838, 9.51], [0.985, 8.722, 8.934], [1.848, 4.07, 8.635], [9.065, 7.811, 5.261], [0.516, 6.656, 6.876], [5.963, 2.735, 1.008], [4.561, 4.613, 6.87], [0.822, 2.911, 0.689], [5.874, 7.334, 0.442], [8.456, 8.292, 1.854], [3.407, 7.792, 6.488], [3.012, 1.782, 7.049], [8.837, 6.804, 9.491], [8.723, 1.062, 1.589], [3.291, 7.82, 1.918], [7.478, 5.06, 2.757], [3.394, 1.584, 1.81], [4.906, 10.209, 5.773], [3.149, 5.741, 4.463], [8.646, 3.869, 0.077], [9.634, 10.594, 3.861], [2.402, 10.315, 4.052], [3.362, 4.904, 1.014], [6.702, 6.544, 7.164], [7.139, 1.633, 9.242], [8.137, 4.114, 7.453], [0.721, 9.443, 1.385]], "In": [[6.014, 7.847, 3.998], [0.575, 6.25, 0.973], [5.121, 2.5, 4.376]], "O": [[3.971, 4.197, 5.131], [8.333, 5.889, 7.956], [7.68, 7.505, 0.161], [0.662, 4.792, 7.433], [7.328, 6.872, 2.663], [8.744, 1.542, 3.4], [7.321, 7.262, 5.548], [4.453, 1.349, 6.058], [9.138, 4.482, 3.44], [10.231, 0.045, 2.025], [8.088, 1.063, 7.853], [2.316, 7.383, 0.42], [2.35, 7.732, 8.16], [7.136, 4.222, 1.131], [9.185, 3.395, 6.096], [1.336, 9.822, 10.368], [0.6, 10.387, 8.133], [7.455, 1.574, 0.406], [0.682, 10.571, 4.624], [6.69, 10.063, 6.256], [7.031, 1.892, 5.513], [4.449, 7.031, 5.016], [3.314, 6.062, 2.641], [10.484, 7.32, 8.772], [9.93, 6.129, 5.399], [5.356, 9.828, 3.936], [8.034, 3.341, 9.097], [4.746, 5.915, 0.176], [3.214, 1.257, 3.574], [4.837, 8.236, 9.74], [9.139, 0.213, 5.734], [6.983, 8.023, 8.263], [0.925, 2.664, 9.431], [9.715, 2.647, 0.943], [3.117, 0.804, 8.685], [5.844, 1.634, 2.571], [1.253, 1.882, 6.567], [5.102, 8.279, 1.885], [2.091, 6.599, 5.78], [6.415, 4.635, 6.861], [0.287, 6.409, 3.006], [3.371, 3.48, 7.725], [2.575, 5.192, 9.818], [0.891, 4.236, 4.532], [1.544, 4.394, 1.393], [8.973, 8.823, 3.722], [3.103, 9.535, 5.535], [5.987, 10.462, 9.107], [4.672, 9.005, 7.281], [7.539, 9.95, 1.757], [1.876, 1.43, 0.805], [4.171, 3.282, 1.474], [10.131, 8.115, 1.023], [6.678, 3.952, 3.956], [2.174, 9.182, 2.559], [4.549, 6.307, 7.658], [9.598, 5.423, 10.583], [10.443, 8.436, 6.347], [5.453, 2.339, 9.814], [4.38, 0.226, 0.932]], "Si": [[5.712, 8.961, 8.526], [10.441, 5.321, 4.036], [7.676, 0.646, 6.364]]}}, "structure_relaxed_by_dft": {"cubic_cell_side_angstrom": 10.634, "positions_angstrom": {"Ga": [[8.189, 2.957, 4.457], [0.434, 3.435, 6.086], [5.777, 10.385, 2.208], [0.182, 10.346, 6.378], [3.551, 6.776, 9.409], [4.534, 0.702, 9.801], [1.434, 0.833, 9.505], [1.007, 8.703, 8.924], [1.822, 4.066, 8.629], [9.02, 7.805, 5.258], [0.468, 6.64, 6.871], [5.946, 2.741, 1.0], [4.555, 4.581, 6.871], [0.805, 2.9, 0.703], [5.881, 7.31, 0.467], [8.449, 8.276, 1.85], [3.389, 7.792, 6.478], [3.003, 1.762, 7.041], [8.804, 6.815, 9.437], [8.695, 1.052, 1.568], [3.285, 7.794, 1.941], [7.476, 5.053, 2.735], [3.393, 1.584, 1.817], [4.918, 10.19, 5.782], [3.075, 5.699, 4.473], [8.626, 3.871, 0.055], [9.618, 10.577, 3.844], [2.416, 10.303, 4.062], [3.344, 4.896, 1.02], [6.661, 6.516, 7.153], [7.107, 1.632, 9.202], [8.134, 4.097, 7.409], [0.741, 9.42, 1.393]], "In": [[5.974, 7.815, 3.994], [0.572, 6.241, 0.945], [5.106, 2.503, 4.374]], "O": [[3.948, 4.173, 5.132], [8.332, 5.876, 7.902], [7.678, 7.496, 0.161], [0.629, 4.769, 7.419], [7.311, 6.865, 2.652], [8.717, 1.541, 3.376], [7.274, 7.241, 5.535], [4.468, 1.351, 6.068], [9.144, 4.468, 3.408], [10.218, 0.049, 2.005], [8.098, 1.055, 7.838], [2.32, 7.379, 0.424], [2.395, 7.736, 8.168], [7.112, 4.233, 1.107], [9.184, 3.373, 6.049], [1.367, 9.796, 10.36], [0.591, 10.367, 8.132], [7.419, 1.572, 0.389], [0.69, 10.541, 4.6], [6.712, 10.026, 6.24], [7.012, 1.889, 5.502], [4.397, 7.009, 5.003], [3.298, 6.034, 2.649], [10.482, 7.293, 8.743], [9.884, 6.112, 5.376], [5.329, 9.808, 3.943], [8.004, 3.338, 9.059], [4.742, 5.9, 0.185], [3.213, 1.276, 3.591], [4.862, 8.23, 9.739], [9.138, 0.24, 5.708], [7.018, 8.0, 8.265], [0.899, 2.657, 9.42], [9.674, 2.644, 0.945], [3.104, 0.782, 8.664], [5.824, 1.633, 2.57], [1.244, 1.851, 6.523], [5.099, 8.258, 1.905], [2.054, 6.588, 5.802], [6.407, 4.585, 6.821], [0.289, 6.431, 2.985], [3.341, 3.468, 7.72], [2.559, 5.193, 9.806], [0.939, 4.276, 4.514], [1.523, 4.389, 1.405], [8.946, 8.804, 3.706], [3.084, 9.536, 5.573], [5.993, 10.454, 9.078], [4.705, 8.965, 7.271], [7.524, 9.934, 1.74], [1.872, 1.424, 0.812], [4.157, 3.283, 1.478], [10.119, 8.104, 1.004], [6.655, 3.954, 3.934], [2.189, 9.165, 2.577], [4.59, 6.281, 7.662], [9.575, 5.428, 10.538], [10.398, 8.432, 6.342], [5.411, 2.343, 9.783], [4.364, 0.205, 0.938]], "Si": [[5.74, 8.94, 8.52], [10.429, 5.332, 4.011], [7.678, 0.648, 6.346]]}}, "run_times": ["melt and quench on the learned potential PET-MAD-S 1.6 (with VASP's single points, to correct its pressure), 6 runs (99 to 102 atoms): 2,092 to 3,325 s each on 16 vCPUs (AMD EPYC, Intel Xeon).", "r²SCAN+rVV10 relaxation in VASP, 6 runs (99 to 102 atoms): 817 to 3,334 s each on 16 vCPUs (AMD EPYC, Intel Xeon).", "r²SCAN response to a field in VASP, 4 runs (99 to 102 atoms): 1,050 to 2,041 s each on 16 vCPUs (AMD EPYC, Intel Xeon).", "r²SCAN+rVV10 force constants in VASP, 4 runs (99 to 102 atoms): 1,388 to 1,708 s each on 16 vCPUs (AMD EPYC, Intel Xeon).", "r²SCAN+rVV10 elastic constants in VASP, 6 runs (99 to 102 atoms): 1,992 to 3,617 s each on 16 vCPUs (AMD EPYC, Intel Xeon).", "HSE06 levels in VASP, 4 runs (99 to 102 atoms): 247 to 384 s each on 16 vCPUs (AMD EPYC, Intel Xeon).", "r²SCAN optical spectrum in VASP, 4 runs (99 to 102 atoms): 1,294 to 1,955 s each on 16 vCPUs (AMD EPYC, Intel Xeon)."]}